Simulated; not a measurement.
{"formula": "Ba2YCu3O7", "space_group": "Pmmm", "property": "a calculation that gave no result", "of": "the optical frequencies, with the atoms that move in each", "method": {"name": "lattice dynamics at Γ, starting from the crystal as relaxed in rev-vdW-DF2", "program": "VASP 6.6.1", "in_general": "The harmonic frequencies at the zone centre of the primitive cell are calculated in the ground state's own method and magnetic order, for a metal or an insulator. They leave out the longitudinal shift, anharmonicity and the rest of the zone, so they can't show that a crystal is stable. Against 15 or more crystals' measurements, r²SCAN's and HSE06's highest frequency was typically 2 or 3% off, more if soft. Our DFT code gives the force constants, or VASP the forces on displaced atoms, from which our own scripts take them. The scripts impose the crystal's symmetry and the acoustic sum rule, and find the modes."}, "notes": ["Its times may leave out other runs that it had begun."], "structure": {"cell": {"a": 3.804, "b": 3.907, "c": 11.628}, "sites": [["Ba", "2q", 0, 0, 0.319], ["Y", "1a", 0, 0, 0], ["Cu", "1h", 0.5, 0.5, 0.5], ["Cu", "2t", 0.5, 0.5, 0.1478], ["O", "1d", 0.5, 0, 0.5], ["O", "2r", 0, 0.5, 0.1204], ["O", "2s", 0.5, 0, 0.1231], ["O", "2t", 0.5, 0.5, 0.3388]], "relaxed_in": "rev-vdW-DF2", "starting_structure": "a measured one from the Crystallography Open Database"}, "notes_on_the_results": {"notes": ["VASP's energy converged, but its forces still moved by over 0.0005 eV/Å between restarts, which our script counted as an unconverged SCF. That test of ours is probably too strict here."]}, "run_times": {"this_calculation": ["VASP, rev-vdW-DF2 forces in one displaced cell for Γ phonons, 2 runs (13 atoms, 486 k-points): 6.7 to 11 min each on 16 vCPUs.", "VASP, rev-vdW-DF2 forces in one displaced cell for Γ phonons, with its SCF unconverged (13 atoms, 486 k-points): 13 min on 16 vCPUs (AMD EPYC).", "Together these used 8.2 vCPU-hours."]}}